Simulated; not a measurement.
{"formula": "Sr4Cu2WMoO12", "space_group": "P4/m", "property": "band gap and magnetic moments under pressure", "method": {"name": "r²SCAN, from cells of slightly less and more volume with the shape and atoms relaxed, at 0 K", "program": "dft", "known_error": "In our tests of r²SCAN on nine mostly stiff crystals without moments, the gap's dE/d ln V was on average 1.0 eV from the measured one and its dE/dP 7 meV per GPa, though a soft crystal's error per GPa can be many times that, and those tests say nothing of a magnet's slopes."}, "notes": ["The slopes leave out spin–orbit coupling, which can change them.", "The remaining notes are on the crystal's structure and ground state.", "r²SCAN can choose the wrong magnetic order, or give one to a crystal that really has none."], "caution": "The crystal's structure or ground state is in some doubt; see the notes after the results.", "values": {"gap_slope_with_pressure_meV_per_GPa": -25.7, "gap_slope_with_log_volume_eV": 3.56, "least_direct_gap_slope_with_log_volume_eV": null, "log_moment_slope_with_log_volume": 0.08, "hydrostatic_bulk_modulus_GPa": 139}, "structure": {"cell": {"a": 5.384, "c": 8.533}, "sites": [["Sr", "4i", 0, 0.5, 0.2489], ["Cu", "1a", 0, 0, 0], ["Cu", "1d", 0.5, 0.5, 0.5], ["W", "1b", 0, 0, 0.5], ["Mo", "1c", 0.5, 0.5, 0], ["O", "2g", 0, 0, 0.275], ["O", "2h", 0.5, 0.5, 0.2244], ["O", "4j", 0.207, 0.2984, 0], ["O", "4k", 0.1999, 0.7058, 0.5]], "relaxed_in": "r²SCAN", "starting_structure": "a calculated one from the Alexandria database"}, "ground_state": {"method": "r²SCAN", "program": "dft", "energy_above_hull_meV_per_atom": 34, "band_gap_eV": 0.89, "band_gap_with_spin_orbit_eV": 0.88, "magnetic_order": "antiferromagnetic"}, "notes_on_the_results": {"notes": ["With 2% less and more volume (steps of 0.02 in ln V), and the shape and atoms relaxed, in the same magnetic order, the pressure changes by +2.93 and −2.62 GPa, which is a bulk modulus of 139 GPa. Each 1% of volume changes a by 0.24% and c by 0.52%.", "The r²SCAN gap changes by −73 meV when squeezed and by +69 meV when stretched, so dE/d ln V is 3.56 eV and dE/dP is −25.7 meV per GPa.", "The least direct gap is given no slope, since the cell folds the bands of a smaller one.", "The integral of the spin density's size, which is 0.10 μB per atom, changes by −0.17% when squeezed and by +0.14% when stretched, so d ln m/d ln V is 0.08.", "The remaining notes are on the crystal's structure and ground state.", "Without a U, the gap in r²SCAN of a compound with moments on an open d shell can be several times too narrow."]}, "run_times": {"this_property": ["r²SCAN relaxation in a fixed cell, 7 runs (40 atoms, 90 k-points, spin-polarised): from 2.3 min (2 steps) to 4.6 min (5 steps) on 16 vCPUs (AMD EPYC), summing to 24 min.", "r²SCAN single point with band energies, 3 runs (40 atoms, 90 k-points, bands at 65 k-points, spin-polarised): 2.2 to 2.5 min each on 16 vCPUs (AMD EPYC), summing to 6.9 min.", "Together these used 8.2 vCPU-hours."]}}